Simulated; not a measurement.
{"formula": "VPt9In2", "space_group": "P4/mmm", "property": "magnetic moments under pressure", "method": {"name": "r²SCAN, from cells of slightly less and more volume with the shape and atoms relaxed, at 0 K", "program": "dft", "known_error": "In our tests of r²SCAN on three strongly magnetic metals, the net moment's fall with pressure was within 12% of the measured one in two of them, but three times too small in YFe₂, and in 29 crystals whose d ln m/d ln V was 1 or more, another meta-GGA found no magnetic order in half, and typically differed by a factor of two in the rest."}, "notes": ["The values leave out spin–orbit coupling.", "The remaining notes are on the crystal's structure and ground state.", "r²SCAN can give a metal moments that are too large, or that the real one lacks, and can choose the wrong order."], "caution": "The crystal's structure or ground state is in some doubt; see the notes after the results.", "structure": {"cell": {"a": 3.971, "c": 11.937}, "sites": [["V", "1a", 0, 0, 0], ["Pt", "1c", 0.5, 0.5, 0], ["Pt", "2e", 0, 0.5, 0.5], ["Pt", "2h", 0.5, 0.5, 0.3285], ["Pt", "4i", 0, 0.5, 0.1561], ["In", "2g", 0, 0, 0.3314]], "relaxed_in": "r²SCAN", "starting_structure": "a calculated one from the Alexandria database"}, "values": {"log_moment_slope_with_log_volume": 2.0, "hydrostatic_bulk_modulus_GPa": 229}, "ground_state": {"method": "r²SCAN", "program": "dft", "energy_above_hull_meV_per_atom": 0, "magnetic_order": "antiferromagnetic", "kind_of_order_is_decided_in_this_method": false}, "notes_on_the_results": {"notes": ["With 2% less and more volume (steps of 0.02 in ln V), and the shape and atoms relaxed, in the same magnetic order, the pressure changes by +4.83 and −4.34 GPa, which is a bulk modulus of 229 GPa. Each 1% of volume changes a by 0.33% and c by 0.35%.", "The integral of the spin density's size, which is 0.15 μB per atom, changes by −3.93% when squeezed and by +4.08% when stretched, so d ln m/d ln V is 2.00.", "The remaining notes are on the crystal's structure and ground state.", "The magnetic order is undecided, since the lowest states are too close to rank with confidence."]}, "run_times": {"this_property": ["r²SCAN relaxation in a fixed cell, 5 runs (24 atoms, 324 k-points, spin-polarised): from 58 s (2 steps) to 2.1 min (3 steps) on 16 vCPUs (Intel Xeon), summing to 8.5 min."]}}